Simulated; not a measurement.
{"formula": "MnNi9Sb2", "space_group": "P4/mmm", "property": "orbital make-up of the electronic states", "method": {"name": "r²SCAN, with Löwdin's projections of the states", "program": "our DFT code", "known_error": "In our tests on 61 crystals, our DFT code and VASP agreed within 0.05 eV on a centre and 1 point on a share nine times in ten, but another choice of orbitals often changes a share by 10 to 60% of itself, and typically moves a centre by 0.1 eV, or by 0.3 for an early metal's d and 0.7 for a metal's p."}, "notes": ["Our DFT code projects the states on free atoms' orbitals, made orthogonal by Löwdin's method, and our own script averages over energy, so counts and shares are approximate.", "A shell's centre is the mean energy of the middle 80% of its filled states, over all its element's atoms, and its marks are the means around their 10% and 90% points. Its count includes its share of the bonds, so a formally empty shell has one too.", "Energies are from the Fermi level, and states are counted down to −12 eV, or −17 for Sb 5s and Sb 5p. A shell may have gaps between its marks, so its centre is a mean and needn't be a level. Weight in a distant band can pull a mark far out, and the centre too.", "Densities of states are of both spins, and are converged to about 5%, except beside narrow peaks and in dips. Those at the Fermi level are averaged over about 0.1 eV, so beside a steep edge they take in its tail.", "The rest of the states lies in shells that aren't named, such as most elements' outer s, or in no orbital, as between the atoms. Most metals' empty p shells aren't projected on, so their neighbours' counts and shares take in part of that weight.", "These states are calculated without spin–orbit coupling, which would split Sb 5p.", "The remaining notes are on the crystal's structure and ground state.", "r²SCAN can give a metal moments that are too large, or that the real one lacks, and can choose the wrong order."], "caution": "The crystal's structure or ground state is in some doubt; see the notes after the results.", "values": {"filled_shells": {"Mn 3d": {"electrons_per_atom": 5.6, "centre_eV": -2.81, "lower_mark_eV": -4.6, "upper_mark_eV": -1.0}, "Ni 3d": {"electrons_per_atom": 8.9, "centre_eV": -2.15, "lower_mark_eV": -4.0, "upper_mark_eV": -0.9}, "Sb 5s": {"electrons_per_atom": 1.6, "centre_eV": -11.07, "lower_mark_eV": -12.8, "upper_mark_eV": -4.4}, "Sb 5p": {"electrons_per_atom": 3.6, "centre_eV": -5.5, "lower_mark_eV": -7.7, "upper_mark_eV": -2.3}}, "states_at_the_fermi_level_per_eV_per_atom": 0.49, "mean_states_per_eV_per_atom_in_ranges_from_the_fermi_level": {"−1.5 to 0 eV": 1.6, "−0.3 to 0 eV": 0.34, "0 to 0.3 eV": 0.79, "0 to 1.5 eV": 0.51}, "shares_at_the_fermi_level_percent": {"Ni 3d": 83, "Sb 5p": 8, "Mn 3d": 2, "Sb 5s": 1, "the rest": 7}, "states_at_the_fermi_level_per_eV_per_atom_of_its_element": {"Mn 3d": 0.1, "Ni 3d": 0.54, "Sb 5s": 0.015, "Sb 5p": 0.25}}, "structure": {"cell": {"a": 3.661, "c": 10.876}, "sites": [["Mn", "1a", 0, 0, 0], ["Ni", "1c", 0.5, 0.5, 0], ["Ni", "2e", 0, 0.5, 0.5], ["Ni", "2h", 0.5, 0.5, 0.3327], ["Ni", "4i", 0, 0.5, 0.1578], ["Sb", "2g", 0, 0, 0.3267]], "relaxed_in": "r²SCAN", "starting_structure": "a calculated one from the Alexandria database"}, "ground_state": {"method": "r²SCAN", "program": "our DFT code", "energy_above_hull_meV_per_atom": 25, "magnetic_order": "ferromagnetic", "kind_of_order_is_decided_in_this_method": false}, "notes_on_the_results": {"notes": ["Within 1.5 eV of the Fermi level the density of states, per eV and atom and averaged over about 0.1 eV, is highest (3.32) at −1.40 eV. It stays above half of that from −1.98 to −0.88 eV, which reaches beyond those 1.5 eV. Within 1.5 eV of the Fermi level it is lowest (0.33) at −0.15 eV.", "The remaining notes are on the crystal's structure and ground state.", "The magnetic order is undecided, since the lowest states are too close to rank with confidence."]}, "run_times": {"this_property": ["Our DFT code, r²SCAN single point with density of states (12 atoms, 400 k-points, 1,944-point k-mesh for the density of states, spin-polarised): 79 s on 16 vCPUs (AMD EPYC)."]}}